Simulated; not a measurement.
{"material": "amorphous SiO₂/largely crystalline HfO₂ with an oxide layer of 75% Li and 25% Mo", "family": "dipole layers between amorphous silica and largely crystalline hafnia", "design": {"dopant": "Mo", "codopant": "Li", "share": 75}, "added_cations_1e14_per_cm2": {"Li": 5.44, "Mo": 1.81}, "method": "Learned potentials made this structure. NEP89 quenched the two films, and PET-MAD relaxed them, and then, with every mass set to 25 u, melted the middle of the stack at 5000 K, held it at 3200 K for 4.5 ps, cooled it to 1400 K in 9 ps and then to 100 K, and relaxed it. r²SCAN at 500 eV (PAW, Γ point, dipole correction) then relaxed it for up to 12 steps, towards 0.12 eV/Å. Atoms tagged 0 stayed where the potentials put them, and those tagged 2 moved as one body. The undoped stacks' and crystalline oxides' values were calculated beforehand in the DFT code, with the same PAW files. A threshold shift is the vacuum step of a blank, which is the same stack with a layer of HfO₂, less this stack's.", "check_against_measurements": "This method missed its check: for six elements, differences between mean shifts were 0.32 V off, where 0.25 was allowed and predicting no change gives 0.44. That supports a large change's direction, and not its size. The other quantities are unchecked. No measured shift was compared for Li. No measured shift was compared for Mo.", "limits": "There is no silicon channel, gate metal or fixed charge, and the layer was put at the interface by hand. The potentials have no explicit long-range electrostatics. PET-MAD's energies favour large dipoles more than r²SCAN's do, so it probably exaggerates differences between layers. The slab's free faces can set its gap. The melt's height is fixed by an assumed volume for each oxide, which the added thickness mostly repeats.", "note": "This is one small glass. Its step scatters from glass to glass by 0.6 to 1.2 V, depending on the layer, so only the mean of many is a prediction. A state's shares are as the DFT code divides it among the atoms, and another division would give other shares.", "zero_of_the_shifts": "The blank only adds HfO₂ to HfO₂, which should shift nothing, yet its vacuum step lies 0.26 ± 0.05 V from that of the stack with no layer, for an unknown cause. So the zero of these shifts is unsure by about that much, and those from the blank were mostly more negative than the measured ones.", "threshold_shift_of_all_cells_V": {"mean": -0.818, "standard_error": 0.082, "cells": 128, "mean_from_the_stack_with_no_layer": -0.553}, "r2SCAN": {"vacuum_step_hafnia_less_silica_eV": -1.09, "slab_gap_eV": 2.254, "highest_filled_state_shares": {"Si": 0.0, "O": 0.96, "Hf": 0.04, "Li": 0.0, "Mo": 0.0}, "lowest_empty_state_shares": {"Si": 0.0, "O": 0.38, "Hf": 0.05, "Li": 0.0, "Mo": 0.57}, "threshold_shift_V": -0.158, "largest_force_left_eV_per_angstrom": 1.1, "dopants": {"Li": {"effective_coordination_number": 3.67, "oxygen_bond_angstrom": 2.028, "share_of_its_oxygens_on_Si": 0.32, "share_of_its_oxygens_on_Hf": 0.82}, "Mo": {"effective_coordination_number": 4.1, "oxygen_bond_angstrom": 1.799, "share_of_its_oxygens_on_Si": 0.11, "share_of_its_oxygens_on_Hf": 0.67}}, "Si_O_Si_bridges": 45, "oxygens_on_one_Si": 7, "O_O_bonds": 0}, "structure_from_the_learned_potentials": {"cell_angstrom": [10.5, 10.5, 28.0], "elements": "Si O O O O O O Si O Si O O Si O Si Si O O O O O O O Si O Si Si Si O Si O O Si O Si O O O Si Si O O O O O O Si Si O O O O O O Si Si O O O O O Si Si O O O O Si O Si O Si Hf O O Hf O O Hf Hf Hf O O Hf O O Hf O O O O O O Hf Hf O O Hf O O O O O O O O Hf O O Hf O O Hf Hf O O Hf O O O O O O Hf O Hf O O O Hf O O O Hf Hf Hf Hf O O O O O Hf Hf O Li Li O O Li O Li Mo O O Li Mo O O O Li", "tags": "11101010101011101001100101010110001111101001011000011100110100110100000121111222111222112121221211121112111222122122121122212111121221212121222211111111111111111", "positions_angstrom": [[3.468, 3.975, 12.788], [8.597, 0.489, 14.547], [10.447, 5.728, 12.82], [4.388, 4.452, 6.051], [1.583, 5.72, 10.606], [7.135, 4.186, 5.984], [2.119, 0.685, 11.154], [8.097, 5.47, 6.36], [6.585, 2.523, 12.197], [2.338, 1.19, 5.795], [6.463, 1.336, 9.785], [5.652, 2.505, 7.428], [4.796, 8.2, 9.492], [7.308, 6.734, 9.636], [6.48, 4.13, 11.879], [0.326, 8.301, 8.42], [8.383, 8.209, 11.486], [5.387, 7.601, 8.029], [7.51, 8.94, 6.962], [7.059, 10.455, 11.97], [2.714, 5.326, 13.319], [2.685, 3.723, 7.763], [7.8, 0.941, 7.553], [1.206, 2.271, 11.341], [9.202, 10.196, 5.407], [6.198, 1.181, 11.373], [0.176, 9.542, 5.738], [0.202, 5.185, 11.272], [9.549, 5.746, 5.659], [3.508, 0.511, 10.345], [7.13, 5.201, 12.912], [5.148, 8.707, 5.767], [6.307, 1.23, 8.2], [0.181, 9.492, 7.352], [2.267, 7.191, 10.511], [2.602, 3.109, 11.764], [9.395, 8.301, 9.15], [3.757, 7.022, 9.906], [7.296, 5.221, 9.087], [5.132, 10.328, 6.023], [4.868, 4.486, 12.082], [1.743, 5.409, 5.823], [5.978, 4.854, 8.265], [0.078, 3.603, 11.443], [0.517, 6.892, 7.63], [3.604, 1.724, 9.266], [2.717, 6.955, 13.457], [0.481, 6.482, 6.056], [0.49, 7.967, 5.27], [2.345, 2.781, 5.338], [3.814, 0.568, 5.478], [5.829, 8.451, 10.756], [1.438, 8.26, 9.601], [0.637, 1.63, 12.82], [2.765, 4.144, 6.193], [6.256, 7.944, 6.698], [7.174, 4.27, 10.411], [4.26, 7.308, 13.872], [8.501, 5.274, 7.935], [4.617, 0.823, 11.555], [6.557, 0.323, 5.36], [7.849, 10.387, 6.291], [6.946, 8.838, 11.865], [9.552, 5.97, 10.46], [1.267, 0.123, 5.166], [1.125, 2.419, 9.636], [5.297, 0.058, 7.649], [2.272, 2.344, 8.509], [1.971, 1.234, 7.379], [5.749, 4.013, 6.874], [7.004, 6.656, 6.079], [8.706, 7.314, 10.196], [9.995, 2.188, 22.399], [2.311, 0.434, 19.159], [2.506, 3.945, 19.234], [2.016, 5.69, 18.456], [4.647, 0.556, 18.415], [3.597, 3.937, 22.826], [2.154, 7.436, 21.304], [4.745, 5.685, 22.392], [3.427, 2.19, 18.619], [2.349, 7.696, 12.058], [2.411, 2.403, 16.943], [9.993, 5.687, 22.408], [5.995, 5.686, 20.807], [6.037, 0.435, 22.773], [5.96, 6.31, 14.147], [6.129, 10.426, 15.605], [8.845, 7.438, 22.834], [4.784, 3.22, 17.519], [8.848, 0.444, 22.834], [7.631, 5.697, 17.369], [8.846, 3.936, 22.829], [4.743, 9.183, 22.398], [9.205, 9.251, 18.8], [0.744, 9.181, 20.822], [9.361, 5.569, 15.419], [3.715, 3.823, 15.96], [8.226, 3.848, 19.129], [0.788, 3.939, 22.772], [8.816, 3.17, 14.069], [0.181, 5.089, 18.04], [5.302, 4.897, 15.274], [3.272, 9.184, 21.01], [10.404, 8.01, 17.814], [5.1, 6.156, 18.005], [7.76, 9.252, 15.024], [8.524, 2.188, 21.01], [0.788, 0.437, 22.772], [7.41, 7.438, 21.3], [9.492, 8.348, 15.05], [3.596, 7.435, 22.825], [9.995, 9.187, 22.409], [8.892, 2.0, 18.33], [8.523, 9.19, 21.023], [3.269, 5.686, 21.009], [10.27, 1.529, 14.643], [0.751, 2.186, 20.817], [2.64, 5.332, 16.667], [7.78, 7.429, 19.152], [0.743, 5.69, 20.82], [3.275, 2.184, 21.015], [6.037, 3.942, 22.772], [6.374, 0.179, 17.532], [3.597, 0.434, 22.828], [8.976, 5.635, 18.795], [7.696, 0.374, 19.176], [2.672, 9.011, 16.885], [0.808, 3.657, 14.815], [7.411, 0.438, 21.306], [2.513, 7.498, 19.194], [8.522, 5.689, 21.019], [6.036, 7.432, 22.768], [3.41, 9.303, 18.634], [7.408, 3.939, 21.3], [0.702, 8.602, 15.959], [4.743, 2.186, 22.405], [10.149, 0.396, 18.498], [5.997, 2.192, 20.822], [1.848, 7.564, 14.663], [0.787, 7.438, 22.782], [5.998, 9.182, 20.815], [2.159, 3.935, 21.3], [2.16, 0.434, 21.301], [5.424, 8.705, 18.064], [7.233, 1.709, 15.089], [0.781, 3.608, 16.773], [6.443, 7.455, 15.805], [3.677, 2.985, 14.071], [3.769, 8.446, 15.46], [7.295, 1.962, 17.139], [2.964, 1.331, 12.93], [9.914, 4.567, 14.183], [6.755, 8.293, 13.397], [3.896, 9.587, 9.63], [1.046, 0.946, 17.283], [6.405, 7.147, 17.646], [9.966, 2.291, 16.695], [0.76, 0.039, 15.544], [7.92, 9.231, 17.176], [6.559, 3.818, 17.489]]}, "structure_after_r2SCAN": {"cell_angstrom": [10.5, 10.5, 28.0], "elements": "Si O O O O O O Si O Si O O Si O Si Si O O O O O O O Si O Si Si Si O Si O O Si O Si O O O Si Si O O O O O O Si Si O O O O O O Si Si O O O O O Si Si O O O O Si O Si O Si Hf O O Hf O O Hf Hf Hf O O Hf O O Hf O O O O O O Hf Hf O O Hf O O O O O O O O Hf O O Hf O O Hf Hf O O Hf O O O O O O Hf O Hf O O O Hf O O O Hf Hf Hf Hf O O O O O Hf Hf O Li Li O O Li O Li Mo O O Li Mo O O O Li", "tags": "11101010101011101001100101010110001111101001011000011100110100110100000121111222111222112121221211121112111222122122121122212111121221212121222211111111111111111", "positions_angstrom": [[3.601, 4.028, 12.638], [8.859, 0.546, 14.359], [10.334, 5.878, 12.666], [4.388, 4.452, 6.051], [1.624, 5.794, 10.59], [7.135, 4.186, 5.984], [2.162, 0.736, 11.174], [8.097, 5.47, 6.36], [6.645, 2.49, 12.189], [2.338, 1.19, 5.795], [6.476, 1.331, 9.777], [5.652, 2.505, 7.428], [4.826, 8.215, 9.487], [7.289, 6.675, 9.667], [6.588, 4.079, 11.773], [0.326, 8.301, 8.42], [8.454, 8.192, 11.405], [5.387, 7.601, 8.029], [7.51, 8.94, 6.962], [7.136, 10.45, 11.93], [2.83, 5.352, 13.203], [2.685, 3.723, 7.763], [7.8, 0.941, 7.553], [1.318, 2.376, 11.321], [9.202, 10.196, 5.407], [6.236, 1.155, 11.359], [0.176, 9.542, 5.738], [0.231, 5.255, 11.192], [9.549, 5.746, 5.659], [3.534, 0.527, 10.354], [7.353, 5.154, 12.714], [5.148, 8.707, 5.767], [6.307, 1.23, 8.2], [0.181, 9.492, 7.352], [2.322, 7.248, 10.496], [2.735, 3.223, 11.574], [9.363, 8.285, 9.073], [3.781, 7.036, 9.851], [7.313, 5.182, 9.067], [5.132, 10.328, 6.023], [5.012, 4.504, 11.936], [1.743, 5.409, 5.823], [5.978, 4.854, 8.265], [0.16, 3.682, 11.43], [0.517, 6.892, 7.63], [3.611, 1.722, 9.254], [2.976, 6.968, 13.389], [0.481, 6.482, 6.056], [0.49, 7.967, 5.27], [2.345, 2.781, 5.338], [3.814, 0.568, 5.478], [5.882, 8.466, 10.738], [1.432, 8.295, 9.609], [0.892, 1.859, 12.882], [2.765, 4.144, 6.193], [6.256, 7.944, 6.698], [7.279, 4.136, 10.307], [4.55, 7.162, 13.776], [8.501, 5.274, 7.935], [4.661, 0.813, 11.553], [6.557, 0.323, 5.36], [7.849, 10.387, 6.291], [7.036, 8.835, 11.814], [9.592, 5.938, 10.287], [1.267, 0.123, 5.166], [1.125, 2.423, 9.628], [5.297, 0.058, 7.649], [2.272, 2.344, 8.509], [1.971, 1.234, 7.379], [5.749, 4.013, 6.874], [7.004, 6.656, 6.079], [8.717, 7.276, 10.12], [10.283, 2.43, 22.194], [2.598, 0.65, 18.953], [2.792, 4.169, 19.033], [2.45, 5.919, 18.215], [4.91, 0.752, 18.148], [3.885, 4.178, 22.621], [2.443, 7.677, 21.099], [5.034, 5.927, 22.187], [3.695, 2.392, 18.441], [2.54, 7.751, 12.023], [2.644, 2.63, 16.766], [10.282, 5.929, 22.203], [6.283, 5.928, 20.602], [6.325, 0.676, 22.568], [6.354, 6.312, 14.108], [6.405, 10.593, 15.373], [9.134, 7.68, 22.629], [5.059, 3.368, 17.342], [9.137, 0.686, 22.629], [7.867, 5.865, 17.351], [9.135, 4.178, 22.624], [5.032, 9.424, 22.193], [9.463, 9.51, 18.628], [1.033, 9.422, 20.617], [8.575, 5.799, 14.904], [3.982, 3.929, 15.779], [8.8, 4.102, 18.978], [1.076, 4.18, 22.567], [8.835, 3.143, 13.88], [0.574, 5.482, 17.756], [5.711, 4.828, 15.154], [3.561, 9.426, 20.805], [10.669, 8.292, 17.644], [5.277, 6.29, 17.926], [8.04, 9.34, 14.903], [8.812, 2.43, 20.805], [1.077, 0.679, 22.567], [7.698, 7.679, 21.096], [9.776, 8.42, 14.906], [3.885, 7.677, 22.62], [10.284, 9.428, 22.204], [9.134, 2.238, 18.183], [8.812, 9.431, 20.818], [3.557, 5.927, 20.804], [10.402, 1.718, 14.611], [1.04, 2.428, 20.612], [3.062, 5.548, 16.421], [8.093, 7.679, 18.979], [1.031, 5.932, 20.616], [3.564, 2.426, 20.811], [6.326, 4.184, 22.568], [6.663, 0.435, 17.289], [3.886, 0.675, 22.624], [9.373, 5.921, 18.62], [7.933, 0.609, 18.981], [2.974, 9.152, 16.71], [0.535, 4.22, 14.776], [7.7, 0.68, 21.101], [2.814, 7.721, 19.004], [8.81, 5.93, 20.814], [6.325, 7.674, 22.563], [3.713, 9.52, 18.439], [7.696, 4.18, 21.096], [0.979, 8.788, 15.799], [5.032, 2.427, 22.2], [10.407, 0.667, 18.4], [6.286, 2.434, 20.617], [2.143, 7.637, 14.589], [1.076, 7.679, 22.577], [6.286, 9.423, 20.61], [2.447, 4.177, 21.095], [2.449, 0.676, 21.096], [5.742, 8.878, 17.968], [7.337, 1.718, 14.535], [0.962, 3.92, 16.614], [6.592, 7.589, 15.77], [3.819, 3.042, 13.918], [4.005, 8.266, 15.425], [7.576, 2.2, 16.937], [2.944, 1.33, 12.997], [9.592, 4.749, 13.94], [6.945, 8.301, 13.35], [3.915, 9.596, 9.65], [1.301, 1.162, 17.173], [6.607, 7.272, 17.578], [10.239, 2.507, 16.559], [0.972, 0.23, 15.442], [8.221, 9.505, 16.975], [6.751, 4.032, 16.891]]}, "run_times": ["melt and quench of 2 cells with the learned potential PET-MAD, 64 runs (161 atoms): 2,026 to 5,312 s each on 4 vCPUs (AMD EPYC, Intel Xeon).", "r²SCAN relaxation, 128 runs (161 atoms): 101 to 1,311 s each on 16 vCPUs (AMD EPYC, Intel Xeon).", "HSE06 single point, 4 runs (161 atoms): 416 to 1,036 s each on 16 vCPUs (AMD EPYC, Intel Xeon)."]}